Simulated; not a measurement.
{"fragment": "Hf(HCl)(NH)Cl", "formula": "HfH2NCl2", "face": "HfN(100)", "about": "Part of a network of reactions for the thermal atomic layer deposition of HfN on itself. The slab was cut from the crystal at rev-vdW-DF2's lattice (a = 4.529 Å), and is 6.9 Å thick, with its lowest 50% of atoms held and Hf and N outermost. In rev-vdW-DF2 it had the lowest surface energy of 6 endings with the film's own formula, of 6 low-index faces that aren't polar, each in its smallest cell. In rev-vdW-DF2's tests of this slab with Cl, CO and an adatom, a finer k-mesh than the energies' moved an energy of adsorption by up to 0.02 eV (1.1%), a wider cell (where the site was the same) by 0.01 eV (0.6%), and more held layers by 0.07 eV (3.0%), where the percentages are of those energies' mean size. Its low work function can bring the program's warning of density in the vacuum, but 7.5 Å more vacuum moved the energies of NH₃, NH₂ and Br by at most 0.001 eV (0.1% of their binding). Vibrations are taken on a rigid slab, so by the reduced mass the stretch of a bond to one of its N, other than H's, can be a quarter or more too low.", "method": "Plane-wave PAW DFT. rev-vdW-DF2 made the structures and vibrations, from starts that learned potentials proposed, and r²SCAN+rVV10, optB88-vdW and RPBE are single points on those structures. optB88-vdW is close kin to rev-vdW-DF2, so their agreement shows little, and RPBE has no dispersion, so it binds large fragments too weakly. A star marks what is adsorbed. Each fragment is alone in its cell on a clean face, where a film that grows is crowded and rough. Energies are electronic, with no zero-point energy unless they say so. The slab is Hf40N40, with its lowest 40 atoms held, in a cell of 1.03 nm² by 25 Å, with a dipole correction. Its k-mesh is 2×2 shifted for structures and 3×3 for energies, which are extrapolated from a Gaussian smearing of 0.2 eV. Each energy had a search for lower electronic states. rev-vdW-DF2's also tested for a magnet, and the other methods have spin only where it found one. Free molecules and solids were relaxed in rev-vdW-DF2 too, in cells and meshes of their own, and each method has one cutoff for them and the slab. Atoms count as bonded within 1.22 times the sum of their covalent radii plus 0.1 Å, and hollows of different stacking aren't told apart. Wavenumbers are with the slab held still, so by the reduced mass the stretch of a bond to one of its atoms is too low, by up to about half where that atom is much the lighter.", "search": "The learned potential PET-MAD relaxed 112 starts, which were made by docking it at random sites. It then tried 64 changes to the lowest. Another learned potential relaxed 144 more starts. DFT relaxed 2 of the proposed structures.", "known_errors": ["Against 9 binding energies of H, O and small molecules on Ru, Rh and Ir, derived from measurements, the mean absolute error was 0.33 eV (29% of the mean size) in rev-vdW-DF2, 0.49 (43%) in r²SCAN+rVV10, 0.33 (29%) in optB88-vdW and 0.29 (25%) in RPBE. In rev-vdW-DF2, all of them were too strong. RPBE's error is mostly that of NH₃ and two alkanes, which it binds too weakly or not at all. In rev-vdW-DF2, 7 differences between them of over 0.2 eV (0.61 on average) were 25% off, and 100% had the right sign. So rev-vdW-DF2 missed our pass mark (0.2 eV and 25%, with differences under 50% off and 85% right in sign). Trends between faces are barely tested. No measured case had a halogen, a precursor or a large ligand, or was on Mo or a compound.", "In all 26 whole reactions that were checked against tabulated enthalpies (of metal halides, carbonyls and RuO₄), all four methods put the way from the gaseous precursor to the film too far uphill, by a mean 1.6 to 1.9 eV a molecule (47% to 57% of the mean size). Their spread doesn't show this error, and how it's shared among the steps is unknown.", "A random 75 early fragments were searched again, about three times as hard and from another seed. In rev-vdW-DF2 that found a state over 0.1 eV lower (3% of a mean formation energy) in 6 of them, by at most 0.8 eV. The larger ones among them had had about 50 to 65 starts on PET-MAD, where later ones have 112."], "first_starts_that_became_something_else_on_PET-MAD": {"Hf(NH)Cl2* + H*": 58, "Hf(NH2)Cl2*": 17, "HfH(NH)Cl2*": 16, "HfH(NH)Cl* + Cl*": 2, "others": 2}, "formation_energy_eV": {"reaction": "Hf(solid) + 2 HCl(g) + NH3(g) → Hf(HCl)(NH)Cl* + 1.5 H2(g)", "rev-vdW-DF2": -3.68, "r²SCAN+rVV10": -4.19, "optB88-vdW": -4.03, "RPBE": -2.56, "range": "1.63 eV, 45% of their mean size (0.51 eV without RPBE)", "signs": "agree"}, "in_rev-vdW-DF2": {"bonded": "Hf to 4 Hf and 1 N; Cl to 1 Hf; N to 1 Hf", "bonds_to_the_slab_Å": {"Hf1–N(s)": [2.09], "Hf1–Hf(s)": [3.05, 3.17, 3.17, 3.19], "Cl4–Hf(s)": [2.7], "N5–Hf(s)": [2.12]}, "own_bonds_Å": {"Hf1–Cl2": 2.84, "Cl2–H3": 1.3, "Hf1–Cl4": 2.56, "Hf1–N5": 1.99, "N5–H6": 1.02}, "bader_charge_e": -0.58, "bader_charges_e": {"Hf1": 1.31, "Cl2": -0.32, "H3": 0.31, "Cl4": -0.76, "N5": -1.46, "H6": 0.34}, "work_function_eV": {"clean": 2.87, "with_it": 2.92}, "d_band_centre_of_the_bonded_atoms_when_clean_eV": 1.44, "largest_move_of_a_slab_atom_Å": 0.24, "wavenumbers_cm-1": "16 49 65 82 89 113 154 163 168 220 233 333 409 449 587 633 2721 3436", "poses_and_their_eV_above_it_on_the_structures_mesh": [["Hf to 4 Hf and 1 N; Cl to 1 Hf; N to 1 Hf", 0.0], ["Hf to 4 Hf and 1 N; Cl to 1 Hf; N to 1 Hf", 0.44]], "structure_Å": "Hf1 0.00 0.00 2.09; Cl2 0.01 -0.04 4.93; H3 0.60 1.13 4.97; Cl4 1.11 2.24 2.64; N5 -0.89 -1.78 2.19; H6 -1.22 -2.45 2.89; Hf(s) -2.08 1.08 -0.05; Hf(s) 1.05 2.11 -0.05; Hf(s) 2.11 -1.02 -0.05; Hf(s) -1.04 -2.06 0.09; N(s) 0.00 0.01 0.01"}, "run_times": ["a search for a fragment's poses with the learned potential PET-MAD (86 atoms): 743 s on 16 vCPUs (Intel Xeon).", "relaxations with a learned potential, and not DFT (86 atoms): 27 s on one shared H100.", "rev-vdW-DF2 relaxation of a slab, 3 runs (80 to 86 atoms): 41 to 631 s each on 16 vCPUs (AMD EPYC, Intel Xeon).", "rev-vdW-DF2 single point on a slab, with a search for lower electronic states, 3 runs (80 to 86 atoms): 50 to 641 s each on 16 vCPUs (AMD EPYC, Intel Xeon).", "r²SCAN+rVV10 single point on a slab, with a search for lower electronic states, 2 runs (80 to 86 atoms): 185 to 393 s each on 16 vCPUs (AMD EPYC, Intel Xeon).", "optB88-vdW single point on a slab, with a search for lower electronic states, 2 runs (80 to 86 atoms): 68 to 247 s each on 16 vCPUs (AMD EPYC, Intel Xeon).", "RPBE single point on a slab, with a search for lower electronic states, 2 runs (80 to 86 atoms): 60 to 131 s each on 16 vCPUs (AMD EPYC, Intel Xeon).", "rev-vdW-DF2 force constants of an adsorbate by finite differences in the DFT code (86 atoms): 1,446 s on 16 vCPUs (AMD EPYC)."]}